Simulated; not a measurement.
{"formula": "C14H10CoN6O4", "space_group": "Cc", "property": "band gap and magnetic moments under pressure", "method": {"name": "r²SCAN+rVV10, from cells of slightly less and more volume with the shape and atoms relaxed, at 0 K", "program": "dft", "known_error": "In our tests of r²SCAN on nine mostly stiff crystals without moments, the gap's dE/d ln V was on average 1.0 eV from the measured one and its dE/dP 7 meV per GPa, though a soft crystal's error per GPa can be many times that, and those tests say nothing of a magnet's slopes."}, "notes": ["Its molecules, chains or layers are only weakly bound to one another, so the modulus, and any slope per GPa, is rough.", "The remaining notes are on the crystal's structure and ground state.", "Without a U, the gap in r²SCAN+rVV10 of a compound with moments on an open d shell can be several times too narrow.", "r²SCAN+rVV10 can choose the wrong magnetic order, or give one to a crystal that really has none."], "caution": "Some of these results are doubtful; see the notes after them.", "structure": {"cell": {"a": 14.341, "b": 12.192, "c": 9.085, "beta": 108.8}, "sites": [["Co", "4a", -0.0012, 0.1268, -0.0009], ["C", "4a", 0.0039, 0.3981, 0.1941], ["C", "4a", 0.0419, 0.0397, 0.3075], ["C", "4a", 0.0841, 0.2451, 0.6833], ["C", "4a", 0.1245, 0.2972, 0.5836], ["C", "4a", 0.1321, 0.2595, 0.8426], ["C", "4a", 0.2095, 0.3633, 0.6383], ["C", "4a", 0.218, 0.3237, 0.8963], ["C", "4a", 0.2581, 0.3778, 0.7951], ["C", "4a", 0.3194, 0.014, 0.0887], ["C", "4a", 0.3309, 0.0905, 0.5336], ["C", "4a", 0.4021, 0.0579, 0.197], ["C", "4a", 0.4207, 0.1476, 0.5852], ["C", "4a", 0.4483, 0.4814, 0.2056], ["C", "4a", 0.4925, -0.0009, 0.7492], ["O", "4a", 0.0772, 0.0096, 0.4454], ["O", "4a", 0.0757, 0.1136, 0.241], ["O", "4a", 0.4116, 0.4886, 0.5678], ["O", "4a", 0.4152, 0.4057, 0.2701], ["N", "4a", 0.1111, 0.2227, 0.9713], ["N", "4a", 0.1781, 0.2589, 0.0962], ["N", "4a", 0.2424, 0.3191, 0.054], ["N", "4a", 0.27, 0.1593, 0.4276], ["N", "4a", 0.3159, 0.2512, 0.4139], ["N", "4a", 0.4066, 0.2461, 0.5081], ["H", "4a", 0.0176, 0.1969, 0.6397], ["H", "4a", 0.0547, 0.4605, 0.8346], ["H", "4a", 0.0736, 0.3549, 0.2306], ["H", "4a", 0.0893, 0.2876, 0.4597], ["H", "4a", 0.1978, 0.1479, 0.3577], ["H", "4a", 0.238, 0.403, 0.5549], ["H", "4a", 0.2495, 0.0565, 0.0497], ["H", "4a", 0.3023, 0.3519, 0.1392], ["H", "4a", 0.3222, 0.4296, 0.8391], ["H", "4a", 0.3978, 0.1391, 0.2429]], "relaxed_in": "r²SCAN+rVV10", "starting_structure": "a measured one from the Crystallography Open Database"}, "values": {"gap_slope_with_pressure_meV_per_GPa": -34.9, "gap_slope_with_log_volume_eV": 0.7, "least_direct_gap_slope_with_log_volume_eV": 0.62, "log_moment_slope_with_log_volume": -0.01, "hydrostatic_bulk_modulus_GPa": 20.2}, "ground_state": {"method": "r²SCAN+rVV10", "program": "dft", "energy_above_hull_meV_per_atom": 239, "band_gap_eV": 1.71, "magnetic_order": "antiferromagnetic"}, "notes_on_the_results": {"notes": ["With 2% less and more volume (steps of 0.02 in ln V), and the shape and atoms relaxed, in the same magnetic order, the pressure changes by +0.43 and −0.37 GPa, which is a bulk modulus of 20.2 GPa. Each 1% of volume changes a by 0.24%, b by 0.37% and c by 0.43%, and the angles too.", "The r²SCAN+rVV10 gap changes by −14 meV when squeezed and by +14 meV when stretched, so dE/d ln V is 0.70 eV and dE/dP is −34.9 meV per GPa.", "The least direct gap changes by −13 meV when squeezed and by +11 meV when stretched, so its dE/d ln V is 0.62 eV and its dE/dP is −30.6 meV per GPa.", "The integral of the spin density's size, which is 0.09 μB per atom, changes by +0.02% when squeezed and by −0.02% when stretched, so d ln m/d ln V is −0.01.", "A slope of under 1 eV in the volume is within the method's error, so even its sign is unsure."]}, "run_times": {"this_property": ["r²SCAN+rVV10 relaxation in a fixed cell, 9 runs (70 atoms, 48 k-points, spin-polarised): from 4.5 min (4 steps) to 28 min (8 steps) on 16 vCPUs, summing to 84 min.", "r²SCAN+rVV10 single point with band energies, 3 runs (70 atoms, 48 k-points, bands at 61 k-points, spin-polarised): 3.4 to 5.6 min each on 16 vCPUs (AMD EPYC), summing to 13 min.", "Together these used 26 vCPU-hours."]}}